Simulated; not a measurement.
{"material": "amorphous Ti₀.₈Si₀.₂O₂ on 4H-SiC", "family": "amorphous insulators on GaN and silicon carbide", "design": {"channel": "4H-SiC", "host": "Ti", "guest": "Si", "share": 0.2, "nitrogen": 0}, "what": "one periodic stack of amorphous Ti₀.₈Si₀.₂O₂ and 4H-SiC(0001), with two interfaces", "formula": "Ti28C120H24O82Si127", "method": "Quenched from the melt with the learned potential PET-MAD, and partly relaxed in r²SCAN with the channel's inner planes held. The barriers use this stack's line-up, HSE06 edges for the channel, and dielectric-dependent PBE0 edges for the vibrating glass. The channel is two mirrored halves, whose backs are capped with hydrogen and face each other across a gap.", "check_against_measurements": {"summary": "Barriers for holes were compared with 18 photoemission values from three groups, mostly of simple oxides on GaN. A change of insulator within one group's values was 0.63 eV off, against 1.03 eV for predicting no change, but among the metal oxides alone it was hardly better than predicting no change. Barriers for electrons failed the same check (1.6 eV off, no better than no change), and oxynitrides, the interface's own dipole and the other properties are unchecked.", "properties": {"barrier for holes": {"bar": "missed, with an error in a change of 0.63 eV, where 0.5 was allowed and predicting no change gives 1.03", "least_change_taken_as_resolved": "0.65 eV"}}, "failed": {"barrier for electrons": "an error in a change of 1.63 eV, against a bar of 0.50 and 1.60 for predicting no change"}}, "caveats": ["The hybrid's gaps of these glasses can miss those of real films by about 2 eV either way. Silica's is 9.9 eV against a measured 8.9 (Afanas'ev and Stesmans, 2000), and MgO's barriers on GaN are 2.3 eV for holes and 0.1 for electrons, against a measured 1.2 and 2.8 (Supardan and colleagues, 2019)."], "caution": "Some of these results are doubtful; see the notes after them.", "quench_ps": 13.8, "barriers_ev": {"electrons": 0.266, "holes": 1.85}, "r2scan_gap_at_one_k_point_ev": 1.595, "largest_force_left_ev_angstrom": 0.076, "structure_from_learned_potential": {"lattice_angstrom": [[9.228, 5.328, 0.0], [-9.228, 5.328, 0.0], [0.0, 0.0, 45.563]], "sites_fractional": [["Si", 0.0025, 0.507, 0.5996], ["Si", 0.1583, 0.8323, 0.6026], ["Si", 0.9999, 0.0041, 0.6024], ["Si", 0.1656, 0.3344, 0.6014], ["Si", 0.33, 0.6677, 0.6007], ["Si", 0.3383, 0.1712, 0.603], ["Si", 0.4948, 0.5022, 0.5997], ["Si", 0.6612, 0.8334, 0.6023], ["Si", 0.4972, 0.9971, 0.6014], ["Si", 0.6711, 0.3426, 0.5995], ["Si", 0.8303, 0.6722, 0.6008], ["Si", 0.8282, 0.1744, 0.6032], ["C", 0.1677, 0.6727, 0.5869], ["C", 0.3299, 0.0, 0.5894], ["C", 0.1685, 0.1685, 0.5885], ["C", 0.3285, 0.5009, 0.5868], ["C", 0.4979, 0.8327, 0.587], ["C", 0.5006, 0.337, 0.5875], ["C", 0.6634, 0.6692, 0.5872], ["C", 0.8307, 0.0046, 0.5902], ["C", 0.6625, 0.1688, 0.5878], ["C", 0.8361, 0.5083, 0.5865], ["C", 0.9969, 0.8375, 0.5876], ["C", 0.998, 0.3348, 0.5882], ["Si", 0.1672, 0.6682, 0.5459], ["Si", 0.3324, 0.9998, 0.547], ["Si", 0.1672, 0.1667, 0.5467], ["Si", 0.3322, 0.5001, 0.5458], ["Si", 0.4997, 0.8329, 0.546], ["Si", 0.4997, 0.3335, 0.5461], ["Si", 0.6662, 0.6674, 0.546], ["Si", 0.8327, 0.001, 0.5472], ["Si", 0.666, 0.1666, 0.5463], ["Si", 0.834, 0.5019, 0.5456], ["Si", 0.9997, 0.8341, 0.5463], ["Si", 0.9995, 0.333, 0.5464], ["C", 0.1667, 0.5, 0.5325], ["C", 0.3333, 0.8333, 0.5325], ["C", 0.1667, 1.0, 0.5325], ["C", 0.3333, 0.3333, 0.5325], ["C", 0.5, 0.6667, 0.5325], ["C", 0.5, 0.1667, 0.5325], ["C", 0.6667, 0.5, 0.5325], ["C", 0.8333, 0.8333, 0.5325], ["C", 0.6667, 1.0, 0.5325], ["C", 0.8333, 0.3333, 0.5325], ["C", 0.0, 0.6667, 0.5325], ["C", 0.0, 0.1667, 0.5325], ["Si", 0.1667, 0.5, 0.4909], ["Si", 0.3333, 0.8333, 0.4909], ["Si", 0.1667, 1.0, 0.4909], ["Si", 0.3333, 0.3333, 0.4909], ["Si", 0.5, 0.6667, 0.4909], ["Si", 0.5, 0.1667, 0.4909], ["Si", 0.6667, 0.5, 0.4909], ["Si", 0.8333, 0.8333, 0.4909], ["Si", 0.6667, 1.0, 0.4909], ["Si", 0.8333, 0.3333, 0.4909], ["Si", 0.0, 0.6667, 0.4909], ["Si", 0.0, 0.1667, 0.4909], ["C", 0.1667, 0.6667, 0.4771], ["C", 0.3333, 0.0, 0.4771], ["C", 0.1667, 0.1667, 0.4771], ["C", 0.3333, 0.5, 0.4771], ["C", 0.5, 0.8333, 0.4771], ["C", 0.5, 0.3333, 0.4771], ["C", 0.6667, 0.6667, 0.4771], ["C", 0.8333, 0.0, 0.4771], ["C", 0.6667, 0.1667, 0.4771], ["C", 0.8333, 0.5, 0.4771], ["C", 0.0, 0.8333, 0.4771], ["C", 0.0, 0.3333, 0.4771], ["Si", 0.1667, 0.6667, 0.4357], ["Si", 0.3333, 0.0, 0.4357], ["Si", 0.1667, 0.1667, 0.4357], ["Si", 0.3333, 0.5, 0.4357], ["Si", 0.5, 0.8333, 0.4357], ["Si", 0.5, 0.3333, 0.4357], ["Si", 0.6667, 0.6667, 0.4357], ["Si", 0.8333, 0.0, 0.4357], ["Si", 0.6667, 0.1667, 0.4357], ["Si", 0.8333, 0.5, 0.4357], ["Si", 0.0, 0.8333, 0.4357], ["Si", 0.0, 0.3333, 0.4357], ["C", 1.0, 0.5, 0.422], ["C", 0.1667, 0.8333, 0.422], ["C", 0.0, 0.0, 0.422], ["C", 0.1667, 0.3333, 0.422], ["C", 0.3333, 0.6667, 0.422], ["C", 0.3333, 0.1667, 0.422], ["C", 0.5, 0.5, 0.422], ["C", 0.6667, 0.8333, 0.422], ["C", 0.5, 1.0, 0.422], ["C", 0.6667, 0.3333, 0.422], ["C", 0.8333, 0.6667, 0.422], ["C", 0.8333, 0.1667, 0.422], ["Si", 1.0, 0.5, 0.3804], ["Si", 0.1667, 0.8333, 0.3804], ["Si", 0.0, 0.0, 0.3804], ["Si", 0.1667, 0.3333, 0.3804], ["Si", 0.3333, 0.6667, 0.3804], ["Si", 0.3333, 0.1667, 0.3804], ["Si", 0.5, 0.5, 0.3804], ["Si", 0.6667, 0.8333, 0.3804], ["Si", 0.5, 1.0, 0.3804], ["Si", 0.6667, 0.3333, 0.3804], ["Si", 0.8333, 0.6667, 0.3804], ["Si", 0.8333, 0.1667, 0.3804], ["C", 0.1667, 0.6667, 0.3666], ["C", 0.3333, 0.0, 0.3666], ["C", 0.1667, 0.1667, 0.3666], ["C", 0.3333, 0.5, 0.3666], ["C", 0.5, 0.8333, 0.3666], ["C", 0.5, 0.3333, 0.3666], ["C", 0.6667, 0.6667, 0.3666], ["C", 0.8333, 0.0, 0.3666], ["C", 0.6667, 0.1667, 0.3666], ["C", 0.8333, 0.5, 0.3666], ["C", 0.0, 0.8333, 0.3666], ["C", 0.0, 0.3333, 0.3666], ["H", 0.1667, 0.6667, 0.3431], ["H", 0.3333, 0.0, 0.3431], ["H", 0.1667, 0.1667, 0.3431], ["H", 0.3333, 0.5, 0.3431], ["H", 0.5, 0.8333, 0.3431], ["H", 0.5, 0.3333, 0.3431], ["H", 0.6667, 0.6667, 0.3431], ["H", 0.8333, 0.0, 0.3431], ["H", 0.6667, 0.1667, 0.3431], ["H", 0.8333, 0.5, 0.3431], ["H", 0.0, 0.8333, 0.3431], ["H", 0.0, 0.3333, 0.3431], ["Si", 0.9985, 0.5024, 0.9998], ["Si", 0.1638, 0.8347, 0.0009], ["Si", 0.9974, 0.9993, 0.9995], ["Si", 0.1666, 0.3347, 0.0007], ["Si", 0.3365, 0.667, 0.9992], ["Si", 0.339, 0.1687, 0.9979], ["Si", 0.4984, 0.4983, 0.0001], ["Si", 0.664, 0.8299, 0.999], ["Si", 0.5016, 0.9997, 0.0006], ["Si", 0.6702, 0.3349, 0.0001], ["Si", 0.8324, 0.6684, 0.001], ["Si", 0.8356, 0.1703, 0.9987], ["C", 0.1681, 0.6674, 0.013], ["C", 0.3342, 0.0019, 0.0132], ["C", 0.1688, 0.1663, 0.0124], ["C", 0.3326, 0.4994, 0.0142], ["C", 0.5008, 0.8334, 0.0138], ["C", 0.5018, 0.3331, 0.0134], ["C", 0.6645, 0.6654, 0.014], ["C", 0.8311, 0.0008, 0.0127], ["C", 0.6693, 0.1678, 0.0137], ["C", 0.8333, 0.502, 0.0143], ["C", 0.9977, 0.8352, 0.0149], ["C", 0.0004, 0.3354, 0.0135], ["Si", 0.167, 0.6665, 0.0548], ["Si", 0.3335, 0.0009, 0.0549], ["Si", 0.1675, 0.1663, 0.0547], ["Si", 0.3331, 0.5, 0.0553], ["Si", 0.5003, 0.8332, 0.0551], ["Si", 0.5002, 0.3331, 0.055], ["Si", 0.6662, 0.6664, 0.0552], ["Si", 0.8325, 0.0001, 0.0547], ["Si", 0.6675, 0.1668, 0.0551], ["Si", 0.8332, 0.5003, 0.0554], ["Si", 0.9994, 0.8339, 0.0556], ["Si", 0.9999, 0.3337, 0.0551], ["C", 0.1667, 0.5, 0.069], ["C", 0.3333, 0.8333, 0.069], ["C", 0.1667, 1.0, 0.069], ["C", 0.3333, 0.3333, 0.069], ["C", 0.5, 0.6667, 0.069], ["C", 0.5, 0.1667, 0.069], ["C", 0.6667, 0.5, 0.069], ["C", 0.8333, 0.8333, 0.069], ["C", 0.6667, 1.0, 0.069], ["C", 0.8333, 0.3333, 0.069], ["C", 0.0, 0.6667, 0.069], ["C", 0.0, 0.1667, 0.069], ["Si", 0.1667, 0.5, 0.1105], ["Si", 0.3333, 0.8333, 0.1105], ["Si", 0.1667, 1.0, 0.1105], ["Si", 0.3333, 0.3333, 0.1105], ["Si", 0.5, 0.6667, 0.1105], ["Si", 0.5, 0.1667, 0.1105], ["Si", 0.6667, 0.5, 0.1105], ["Si", 0.8333, 0.8333, 0.1105], ["Si", 0.6667, 1.0, 0.1105], ["Si", 0.8333, 0.3333, 0.1105], ["Si", 0.0, 0.6667, 0.1105], ["Si", 0.0, 0.1667, 0.1105], ["C", 0.1667, 0.6667, 0.1244], ["C", 0.3333, 0.0, 0.1244], ["C", 0.1667, 0.1667, 0.1244], ["C", 0.3333, 0.5, 0.1244], ["C", 0.5, 0.8333, 0.1244], ["C", 0.5, 0.3333, 0.1244], ["C", 0.6667, 0.6667, 0.1244], ["C", 0.8333, 0.0, 0.1244], ["C", 0.6667, 0.1667, 0.1244], ["C", 0.8333, 0.5, 0.1244], ["C", 0.0, 0.8333, 0.1244], ["C", 0.0, 0.3333, 0.1244], ["Si", 0.1667, 0.6667, 0.1658], ["Si", 0.3333, 0.0, 0.1658], ["Si", 0.1667, 0.1667, 0.1658], ["Si", 0.3333, 0.5, 0.1658], ["Si", 0.5, 0.8333, 0.1658], ["Si", 0.5, 0.3333, 0.1658], ["Si", 0.6667, 0.6667, 0.1658], ["Si", 0.8333, 0.0, 0.1658], ["Si", 0.6667, 0.1667, 0.1658], ["Si", 0.8333, 0.5, 0.1658], ["Si", 0.0, 0.8333, 0.1658], ["Si", 0.0, 0.3333, 0.1658], ["C", 1.0, 0.5, 0.1795], ["C", 0.1667, 0.8333, 0.1795], ["C", 0.0, 0.0, 0.1795], ["C", 0.1667, 0.3333, 0.1795], ["C", 0.3333, 0.6667, 0.1795], ["C", 0.3333, 0.1667, 0.1795], ["C", 0.5, 0.5, 0.1795], ["C", 0.6667, 0.8333, 0.1795], ["C", 0.5, 1.0, 0.1795], ["C", 0.6667, 0.3333, 0.1795], ["C", 0.8333, 0.6667, 0.1795], ["C", 0.8333, 0.1667, 0.1795], ["Si", 1.0, 0.5, 0.221], ["Si", 0.1667, 0.8333, 0.221], ["Si", 0.0, 0.0, 0.221], ["Si", 0.1667, 0.3333, 0.221], ["Si", 0.3333, 0.6667, 0.221], ["Si", 0.3333, 0.1667, 0.221], ["Si", 0.5, 0.5, 0.221], ["Si", 0.6667, 0.8333, 0.221], ["Si", 0.5, 1.0, 0.221], ["Si", 0.6667, 0.3333, 0.221], ["Si", 0.8333, 0.6667, 0.221], ["Si", 0.8333, 0.1667, 0.221], ["C", 0.1667, 0.6667, 0.2349], ["C", 0.3333, 0.0, 0.2349], ["C", 0.1667, 0.1667, 0.2349], ["C", 0.3333, 0.5, 0.2349], ["C", 0.5, 0.8333, 0.2349], ["C", 0.5, 0.3333, 0.2349], ["C", 0.6667, 0.6667, 0.2349], ["C", 0.8333, 0.0, 0.2349], ["C", 0.6667, 0.1667, 0.2349], ["C", 0.8333, 0.5, 0.2349], ["C", 0.0, 0.8333, 0.2349], ["C", 0.0, 0.3333, 0.2349], ["H", 0.1667, 0.6667, 0.2584], ["H", 0.3333, 0.0, 0.2584], ["H", 0.1667, 0.1667, 0.2584], ["H", 0.3333, 0.5, 0.2584], ["H", 0.5, 0.8333, 0.2584], ["H", 0.5, 0.3333, 0.2584], ["H", 0.6667, 0.6667, 0.2584], ["H", 0.8333, 0.0, 0.2584], ["H", 0.6667, 0.1667, 0.2584], ["H", 0.8333, 0.5, 0.2584], ["H", 0.0, 0.8333, 0.2584], ["H", 0.0, 0.3333, 0.2584], ["O", 0.0519, 0.4528, 0.801], ["Ti", 0.4673, 0.2539, 0.6745], ["O", 0.7624, 0.0686, 0.867], ["O", 0.9487, 0.2632, 0.9064], ["O", 0.2965, 0.8085, 0.6796], ["O", 0.4074, 0.1296, 0.8333], ["O", 0.66, 0.2098, 0.9163], ["O", 0.6988, 0.3679, 0.6348], ["O", 0.1764, 0.5105, 0.6837], ["O", 0.1659, 0.1933, 0.9187], ["O", 0.0578, 0.475, 0.7403], ["O", 0.8685, 0.3651, 0.8637], ["O", 0.3352, 0.103, 0.7774], ["Ti", 0.8162, 0.3298, 0.9362], ["O", 0.8961, 0.5022, 0.9122], ["Ti", 0.829, 0.8174, 0.937], ["O", 0.277, 0.4667, 0.7775], ["O", 0.3091, 0.3203, 0.6822], ["Ti", 0.8627, 0.862, 0.7683], ["O", 0.6173, 0.2185, 0.6776], ["O", 0.3212, 0.5766, 0.8322], ["Ti", 0.2847, 0.7859, 0.8928], ["O", 0.372, 0.4887, 0.9163], ["O", 0.5001, 0.973, 0.6368], ["Ti", 0.3145, 0.4855, 0.6657], ["Ti", 0.285, 0.9385, 0.8377], ["Ti", 0.4853, 0.8369, 0.664], ["O", 0.5983, 0.2763, 0.7945], ["O", 0.4849, 0.5068, 0.6354], ["O", 0.8805, 0.8953, 0.8639], ["O", 0.0096, 0.6936, 0.6865], ["Ti", 0.4625, 0.7658, 0.8259], ["Si", 0.8993, 0.2344, 0.8713], ["O", 0.0981, 0.8727, 0.8224], ["Si", 0.7698, 0.0928, 0.7541], ["O", 0.3003, 0.8953, 0.7353], ["O", 0.8881, 0.3978, 0.6819], ["Ti", 0.8252, 0.0684, 0.8199], ["O", 0.3509, 0.8946, 0.7999], ["Ti", 0.1228, 0.1606, 0.6697], ["O", 0.1631, 0.3269, 0.9642], ["Ti", 0.3895, 0.2464, 0.8039], ["O", 0.1404, 0.8317, 0.9661], ["Ti", 0.5259, 0.0722, 0.7928], ["O", 0.6263, 0.4096, 0.7355], ["O", 0.5933, 0.4762, 0.6834], ["O", 0.3584, 0.6664, 0.964], ["Ti", 0.4821, 0.6748, 0.9339], ["O", 0.8571, 0.1627, 0.7852], ["Ti", 0.645, 0.6452, 0.6613], ["O", 0.5122, 0.4588, 0.7893], ["Ti", 0.0193, 0.6841, 0.9404], ["O", 0.3232, 0.6617, 0.6372], ["O", 0.0243, 0.2148, 0.6905], ["Ti", 0.9738, 0.8251, 0.6686], ["O", 0.9791, 0.9982, 0.9635], ["O", 0.679, 0.327, 0.9642], ["O", 0.8351, 0.2104, 0.7283], ["O", 0.6027, 0.0553, 0.7588], ["Si", 0.7637, 0.2967, 0.6585], ["O", 0.0132, 0.5207, 0.6349], ["O", 0.8937, 0.6235, 0.8603], ["O", 0.1244, 0.8097, 0.6382], ["Ti", 0.6817, 0.4477, 0.7732], ["Ti", 0.723, 0.8789, 0.8808], ["O", 0.046, 0.9149, 0.7601], ["Si", 0.9531, 0.5279, 0.8771], ["O", 0.598, 0.7809, 0.8513], ["O", 0.849, 0.9244, 0.8052], ["O", 0.5323, 0.9494, 0.6969], ["O", 0.8554, 0.989, 0.9166], ["Ti", 0.9858, 0.3527, 0.7093], ["O", 0.6596, 0.8094, 0.9632], ["Ti", 0.998, 0.8183, 0.8575], ["O", 0.4812, 0.4871, 0.9645], ["Ti", 0.9948, 0.1519, 0.9341], ["O", 0.177, 0.701, 0.9249], ["O", 0.1781, 0.8885, 0.874], ["O", 0.3686, 0.0895, 0.6955], ["O", 0.361, 0.1837, 0.6389], ["O", 0.2437, 0.2683, 0.8164], ["Si", 0.4497, 0.5606, 0.7739], ["O", 0.5036, 0.0033, 0.9649], ["O", 0.7923, 0.9558, 0.7465], ["O", 0.1267, 0.6113, 0.874], ["Si", 0.3764, 0.9442, 0.7039], ["O", 0.1154, 0.6996, 0.7735], ["Ti", 0.6476, 0.5798, 0.7221], ["O", 0.6227, 0.0056, 0.8161], ["O", 0.8152, 0.199, 0.639], ["O", 0.4832, 0.657, 0.6795], ["O", 0.3612, 0.1845, 0.9609], ["O", 0.5157, 0.7172, 0.7896], ["Ti", 0.3149, 0.3416, 0.9404], ["O", 0.7586, 0.6639, 0.7575], ["O", 0.7808, 0.7437, 0.6906], ["O", 0.1751, 0.3323, 0.6374], ["Ti", 0.1888, 0.4129, 0.8143], ["O", 0.3771, 0.8434, 0.8535], ["O", 0.991, 0.2297, 0.8422], ["Ti", 0.4812, 0.1115, 0.937], ["O", 0.0079, 0.006, 0.6384], ["O", 0.8172, 0.6874, 0.6369], ["Si", 0.0284, 0.5258, 0.7722], ["O", 0.4932, 0.5769, 0.7387], ["O", 0.8391, 0.6795, 0.965], ["Ti", 0.2041, 0.8918, 0.7685], ["O", 0.8598, 0.4814, 0.774], ["O", 0.8554, 0.1931, 0.9621], ["O", 0.4492, 0.775, 0.9068], ["O", 0.0797, 0.9878, 0.6884], ["O", 0.9779, 0.5025, 0.9642], ["O", 0.3767, 0.9862, 0.9116], ["Ti", 0.1188, 0.6434, 0.6652], ["O", 0.9567, 0.787, 0.9164], ["O", 0.6703, 0.7282, 0.9114], ["O", 0.6413, 0.8167, 0.6385]]}, "structure_after_r2scan": {"lattice_angstrom": [[9.228, 5.328, 0.0], [-9.228, 5.328, 0.0], [0.0, 0.0, 45.563]], "sites_fractional": [["Si", 0.0022, 0.5038, 0.5999], ["Si", 0.1585, 0.83, 0.6024], ["Si", 0.0006, 0.0019, 0.6022], ["Si", 0.1665, 0.3322, 0.6014], ["Si", 0.33, 0.6661, 0.6008], ["Si", 0.3378, 0.1684, 0.6029], ["Si", 0.4956, 0.4999, 0.6], ["Si", 0.6621, 0.8314, 0.6023], ["Si", 0.4979, 0.9951, 0.6015], ["Si", 0.6707, 0.3391, 0.5999], ["Si", 0.8302, 0.6699, 0.6008], ["Si", 0.8287, 0.1716, 0.6029], ["C", 0.1671, 0.67, 0.5869], ["C", 0.3304, 0.9979, 0.5895], ["C", 0.1687, 0.1667, 0.5884], ["C", 0.3296, 0.4996, 0.5871], ["C", 0.4983, 0.831, 0.5871], ["C", 0.5008, 0.3348, 0.5878], ["C", 0.6636, 0.667, 0.5873], ["C", 0.8312, 0.0026, 0.5902], ["C", 0.6629, 0.1667, 0.5877], ["C", 0.8354, 0.5052, 0.5869], ["C", 0.9971, 0.8352, 0.5875], ["C", 0.9986, 0.3327, 0.5882], ["Si", 0.1671, 0.6677, 0.5459], ["Si", 0.3324, 0.9993, 0.547], ["Si", 0.1673, 0.1664, 0.5466], ["Si", 0.3324, 0.5, 0.5459], ["Si", 0.4997, 0.8325, 0.5461], ["Si", 0.4999, 0.3331, 0.5462], ["Si", 0.6661, 0.6669, 0.546], ["Si", 0.8327, 0.0006, 0.5472], ["Si", 0.6659, 0.1662, 0.5463], ["Si", 0.8339, 0.5014, 0.5458], ["Si", 0.9996, 0.8336, 0.5462], ["Si", 0.9996, 0.3327, 0.5465], ["C", 0.1667, 0.5, 0.5325], ["C", 0.3333, 0.8333, 0.5325], ["C", 0.1667, 1.0, 0.5325], ["C", 0.3333, 0.3333, 0.5325], ["C", 0.5, 0.6667, 0.5325], ["C", 0.5, 0.1667, 0.5325], ["C", 0.6667, 0.5, 0.5325], ["C", 0.8333, 0.8333, 0.5325], ["C", 0.6667, 1.0, 0.5325], ["C", 0.8333, 0.3333, 0.5325], ["C", 0.0, 0.6667, 0.5325], ["C", 0.0, 0.1667, 0.5325], ["Si", 0.1667, 0.5, 0.4909], ["Si", 0.3333, 0.8333, 0.4909], ["Si", 0.1667, 1.0, 0.4909], ["Si", 0.3333, 0.3333, 0.4909], ["Si", 0.5, 0.6667, 0.4909], ["Si", 0.5, 0.1667, 0.4909], ["Si", 0.6667, 0.5, 0.4909], ["Si", 0.8333, 0.8333, 0.4909], ["Si", 0.6667, 1.0, 0.4909], ["Si", 0.8333, 0.3333, 0.4909], ["Si", 0.0, 0.6667, 0.4909], ["Si", 0.0, 0.1667, 0.4909], ["C", 0.1667, 0.6667, 0.4771], ["C", 0.3333, 0.0, 0.4771], ["C", 0.1667, 0.1667, 0.4771], ["C", 0.3333, 0.5, 0.4771], ["C", 0.5, 0.8333, 0.4771], ["C", 0.5, 0.3333, 0.4771], ["C", 0.6667, 0.6667, 0.4771], ["C", 0.8333, 0.0, 0.4771], ["C", 0.6667, 0.1667, 0.4771], ["C", 0.8333, 0.5, 0.4771], ["C", 0.0, 0.8333, 0.4771], ["C", 0.0, 0.3333, 0.4771], ["Si", 0.1667, 0.6667, 0.4357], ["Si", 0.3333, 0.0, 0.4357], ["Si", 0.1667, 0.1667, 0.4357], ["Si", 0.3333, 0.5, 0.4357], ["Si", 0.5, 0.8333, 0.4357], ["Si", 0.5, 0.3333, 0.4357], ["Si", 0.6667, 0.6667, 0.4357], ["Si", 0.8333, 0.0, 0.4357], ["Si", 0.6667, 0.1667, 0.4357], ["Si", 0.8333, 0.5, 0.4357], ["Si", 0.0, 0.8333, 0.4357], ["Si", 0.0, 0.3333, 0.4357], ["C", 1.0, 0.5, 0.422], ["C", 0.1667, 0.8333, 0.422], ["C", 0.0, 0.0, 0.422], ["C", 0.1667, 0.3333, 0.422], ["C", 0.3333, 0.6667, 0.422], ["C", 0.3333, 0.1667, 0.422], ["C", 0.5, 0.5, 0.422], ["C", 0.6667, 0.8333, 0.422], ["C", 0.5, 1.0, 0.422], ["C", 0.6667, 0.3333, 0.422], ["C", 0.8333, 0.6667, 0.422], ["C", 0.8333, 0.1667, 0.422], ["Si", 1.0, 0.5, 0.3804], ["Si", 0.1667, 0.8333, 0.3804], ["Si", 0.0, 0.0, 0.3804], ["Si", 0.1667, 0.3333, 0.3804], ["Si", 0.3333, 0.6667, 0.3804], ["Si", 0.3333, 0.1667, 0.3804], ["Si", 0.5, 0.5, 0.3804], ["Si", 0.6667, 0.8333, 0.3804], ["Si", 0.5, 1.0, 0.3804], ["Si", 0.6667, 0.3333, 0.3804], ["Si", 0.8333, 0.6667, 0.3804], ["Si", 0.8333, 0.1667, 0.3804], ["C", 0.1667, 0.6667, 0.3666], ["C", 0.3333, 0.0, 0.3666], ["C", 0.1667, 0.1667, 0.3666], ["C", 0.3333, 0.5, 0.3666], ["C", 0.5, 0.8333, 0.3666], ["C", 0.5, 0.3333, 0.3666], ["C", 0.6667, 0.6667, 0.3666], ["C", 0.8333, 0.0, 0.3666], ["C", 0.6667, 0.1667, 0.3666], ["C", 0.8333, 0.5, 0.3666], ["C", 0.0, 0.8333, 0.3666], ["C", 0.0, 0.3333, 0.3666], ["H", 0.1667, 0.6667, 0.3431], ["H", 0.3333, 0.0, 0.3431], ["H", 0.1667, 0.1667, 0.3431], ["H", 0.3333, 0.5, 0.3431], ["H", 0.5, 0.8333, 0.3431], ["H", 0.5, 0.3333, 0.3431], ["H", 0.6667, 0.6667, 0.3431], ["H", 0.8333, 0.0, 0.3431], ["H", 0.6667, 0.1667, 0.3431], ["H", 0.8333, 0.5, 0.3431], ["H", 0.0, 0.8333, 0.3431], ["H", 0.0, 0.3333, 0.3431], ["Si", 0.9993, 0.5004, 0.0003], ["Si", 0.1646, 0.8324, 0.001], ["Si", 0.9984, 0.9974, 0.9999], ["Si", 0.1672, 0.3326, 0.0006], ["Si", 0.3375, 0.6653, 0.9994], ["Si", 0.3404, 0.167, 0.998], ["Si", 0.4994, 0.497, 0.0004], ["Si", 0.6651, 0.8281, 0.9993], ["Si", 0.502, 0.9979, 0.0006], ["Si", 0.6713, 0.3338, 0.0003], ["Si", 0.8334, 0.666, 0.0015], ["Si", 0.8364, 0.1686, 0.9988], ["C", 0.1692, 0.6658, 0.0131], ["C", 0.3347, 0.9998, 0.0131], ["C", 0.1696, 0.1649, 0.0123], ["C", 0.333, 0.4977, 0.0141], ["C", 0.5018, 0.8321, 0.0137], ["C", 0.5028, 0.332, 0.0134], ["C", 0.6656, 0.6639, 0.0141], ["C", 0.8321, 0.9994, 0.0127], ["C", 0.6695, 0.166, 0.0135], ["C", 0.8343, 0.5002, 0.0146], ["C", 0.9991, 0.8337, 0.0149], ["C", 0.0013, 0.3336, 0.0135], ["Si", 0.1673, 0.6662, 0.0549], ["Si", 0.3334, 0.0005, 0.0549], ["Si", 0.1676, 0.166, 0.0546], ["Si", 0.333, 0.4996, 0.0553], ["Si", 0.5004, 0.833, 0.0551], ["Si", 0.5004, 0.3329, 0.055], ["Si", 0.6662, 0.666, 0.0553], ["Si", 0.8324, 0.9998, 0.0547], ["Si", 0.6676, 0.1664, 0.055], ["Si", 0.8332, 0.5, 0.0555], ["Si", 0.9996, 0.8336, 0.0556], ["Si", 0.0001, 0.3334, 0.0551], ["C", 0.1667, 0.5, 0.069], ["C", 0.3333, 0.8333, 0.069], ["C", 0.1667, 1.0, 0.069], ["C", 0.3333, 0.3333, 0.069], ["C", 0.5, 0.6667, 0.069], ["C", 0.5, 0.1667, 0.069], ["C", 0.6667, 0.5, 0.069], ["C", 0.8333, 0.8333, 0.069], ["C", 0.6667, 1.0, 0.069], ["C", 0.8333, 0.3333, 0.069], ["C", 0.0, 0.6667, 0.069], ["C", 0.0, 0.1667, 0.069], ["Si", 0.1667, 0.5, 0.1105], ["Si", 0.3333, 0.8333, 0.1105], ["Si", 0.1667, 1.0, 0.1105], ["Si", 0.3333, 0.3333, 0.1105], ["Si", 0.5, 0.6667, 0.1105], ["Si", 0.5, 0.1667, 0.1105], ["Si", 0.6667, 0.5, 0.1105], ["Si", 0.8333, 0.8333, 0.1105], ["Si", 0.6667, 1.0, 0.1105], ["Si", 0.8333, 0.3333, 0.1105], ["Si", 0.0, 0.6667, 0.1105], ["Si", 0.0, 0.1667, 0.1105], ["C", 0.1667, 0.6667, 0.1244], ["C", 0.3333, 0.0, 0.1244], ["C", 0.1667, 0.1667, 0.1244], ["C", 0.3333, 0.5, 0.1244], ["C", 0.5, 0.8333, 0.1244], ["C", 0.5, 0.3333, 0.1244], ["C", 0.6667, 0.6667, 0.1244], ["C", 0.8333, 0.0, 0.1244], ["C", 0.6667, 0.1667, 0.1244], ["C", 0.8333, 0.5, 0.1244], ["C", 0.0, 0.8333, 0.1244], ["C", 0.0, 0.3333, 0.1244], ["Si", 0.1667, 0.6667, 0.1658], ["Si", 0.3333, 0.0, 0.1658], ["Si", 0.1667, 0.1667, 0.1658], ["Si", 0.3333, 0.5, 0.1658], ["Si", 0.5, 0.8333, 0.1658], ["Si", 0.5, 0.3333, 0.1658], ["Si", 0.6667, 0.6667, 0.1658], ["Si", 0.8333, 0.0, 0.1658], ["Si", 0.6667, 0.1667, 0.1658], ["Si", 0.8333, 0.5, 0.1658], ["Si", 0.0, 0.8333, 0.1658], ["Si", 0.0, 0.3333, 0.1658], ["C", 1.0, 0.5, 0.1795], ["C", 0.1667, 0.8333, 0.1795], ["C", 0.0, 0.0, 0.1795], ["C", 0.1667, 0.3333, 0.1795], ["C", 0.3333, 0.6667, 0.1795], ["C", 0.3333, 0.1667, 0.1795], ["C", 0.5, 0.5, 0.1795], ["C", 0.6667, 0.8333, 0.1795], ["C", 0.5, 1.0, 0.1795], ["C", 0.6667, 0.3333, 0.1795], ["C", 0.8333, 0.6667, 0.1795], ["C", 0.8333, 0.1667, 0.1795], ["Si", 1.0, 0.5, 0.221], ["Si", 0.1667, 0.8333, 0.221], ["Si", 0.0, 0.0, 0.221], ["Si", 0.1667, 0.3333, 0.221], ["Si", 0.3333, 0.6667, 0.221], ["Si", 0.3333, 0.1667, 0.221], ["Si", 0.5, 0.5, 0.221], ["Si", 0.6667, 0.8333, 0.221], ["Si", 0.5, 1.0, 0.221], ["Si", 0.6667, 0.3333, 0.221], ["Si", 0.8333, 0.6667, 0.221], ["Si", 0.8333, 0.1667, 0.221], ["C", 0.1667, 0.6667, 0.2349], ["C", 0.3333, 0.0, 0.2349], ["C", 0.1667, 0.1667, 0.2349], ["C", 0.3333, 0.5, 0.2349], ["C", 0.5, 0.8333, 0.2349], ["C", 0.5, 0.3333, 0.2349], ["C", 0.6667, 0.6667, 0.2349], ["C", 0.8333, 0.0, 0.2349], ["C", 0.6667, 0.1667, 0.2349], ["C", 0.8333, 0.5, 0.2349], ["C", 0.0, 0.8333, 0.2349], ["C", 0.0, 0.3333, 0.2349], ["H", 0.1667, 0.6667, 0.2584], ["H", 0.3333, 0.0, 0.2584], ["H", 0.1667, 0.1667, 0.2584], ["H", 0.3333, 0.5, 0.2584], ["H", 0.5, 0.8333, 0.2584], ["H", 0.5, 0.3333, 0.2584], ["H", 0.6667, 0.6667, 0.2584], ["H", 0.8333, 0.0, 0.2584], ["H", 0.6667, 0.1667, 0.2584], ["H", 0.8333, 0.5, 0.2584], ["H", 0.0, 0.8333, 0.2584], ["H", 0.0, 0.3333, 0.2584], ["O", 0.0707, 0.4408, 0.8011], ["Ti", 0.473, 0.2489, 0.6739], ["O", 0.7734, 0.0569, 0.8663], ["O", 0.9566, 0.2551, 0.9058], ["O", 0.3004, 0.8057, 0.68], ["O", 0.423, 0.1112, 0.8341], ["O", 0.6597, 0.202, 0.9171], ["O", 0.6948, 0.3583, 0.6356], ["O", 0.1785, 0.5034, 0.6832], ["O", 0.1698, 0.1865, 0.9192], ["O", 0.0736, 0.4541, 0.7404], ["O", 0.8758, 0.3532, 0.863], ["O", 0.3413, 0.0877, 0.7787], ["Ti", 0.8157, 0.3238, 0.9375], ["O", 0.9009, 0.4924, 0.9119], ["Ti", 0.835, 0.8137, 0.9382], ["O", 0.2923, 0.4442, 0.7787], ["O", 0.3122, 0.3145, 0.6825], ["Ti", 0.8742, 0.8442, 0.7684], ["O", 0.6198, 0.2096, 0.6784], ["O", 0.3344, 0.5555, 0.8335], ["Ti", 0.2901, 0.771, 0.8936], ["O", 0.3767, 0.4825, 0.9163], ["O", 0.5021, 0.9723, 0.6369], ["Ti", 0.318, 0.4759, 0.6656], ["Ti", 0.2968, 0.9201, 0.8369], ["Ti", 0.4884, 0.8331, 0.6633], ["O", 0.6113, 0.2545, 0.7939], ["O", 0.4866, 0.5022, 0.6359], ["O", 0.8959, 0.8865, 0.864], ["O", 0.0132, 0.682, 0.686], ["Ti", 0.4755, 0.7456, 0.8273], ["Si", 0.908, 0.2238, 0.8709], ["O", 0.1116, 0.8548, 0.8198], ["Si", 0.7823, 0.0753, 0.7539], ["O", 0.3148, 0.8928, 0.7358], ["O", 0.8887, 0.385, 0.6826], ["Ti", 0.8374, 0.0516, 0.8202], ["O", 0.3629, 0.8784, 0.7991], ["Ti", 0.1294, 0.1492, 0.669], ["O", 0.1638, 0.3219, 0.9639], ["Ti", 0.4044, 0.2292, 0.8052], ["O", 0.1427, 0.8259, 0.9661], ["Ti", 0.54, 0.0514, 0.7927], ["O", 0.6415, 0.3934, 0.7351], ["O", 0.5953, 0.4672, 0.6836], ["O", 0.3604, 0.6626, 0.9641], ["Ti", 0.4872, 0.6664, 0.9355], ["O", 0.867, 0.1453, 0.7853], ["Ti", 0.6471, 0.6435, 0.6621], ["O", 0.5295, 0.4409, 0.7896], ["Ti", 0.0218, 0.6774, 0.941], ["O", 0.3224, 0.6613, 0.6374], ["O", 0.0281, 0.2033, 0.6891], ["Ti", 0.981, 0.8144, 0.6676], ["O", 0.98, 0.9932, 0.9638], ["O", 0.6832, 0.3283, 0.9644], ["O", 0.8435, 0.1939, 0.7283], ["O", 0.6135, 0.0311, 0.7587], ["Si", 0.7648, 0.2885, 0.6587], ["O", 0.0124, 0.514, 0.6353], ["O", 0.9048, 0.6124, 0.8597], ["O", 0.1258, 0.8053, 0.6381], ["Ti", 0.6959, 0.4272, 0.7728], ["Ti", 0.7393, 0.8689, 0.8817], ["O", 0.0572, 0.9008, 0.76], ["Si", 0.9605, 0.5149, 0.8773], ["O", 0.6102, 0.7644, 0.8525], ["O", 0.863, 0.9077, 0.8054], ["O", 0.5374, 0.945, 0.6963], ["O", 0.8606, 0.9824, 0.9164], ["Ti", 0.9906, 0.3386, 0.7087], ["O", 0.662, 0.8055, 0.9633], ["Ti", 0.0077, 0.8054, 0.8545], ["O", 0.4827, 0.4866, 0.9647], ["Ti", 0.0005, 0.1485, 0.9344], ["O", 0.1802, 0.6942, 0.9251], ["O", 0.1821, 0.8712, 0.8723], ["O", 0.372, 0.0855, 0.6956], ["O", 0.3559, 0.1774, 0.6392], ["O", 0.2612, 0.252, 0.8187], ["Si", 0.4644, 0.5416, 0.7749], ["O", 0.5032, 0.9992, 0.9648], ["O", 0.8066, 0.9398, 0.7462], ["O", 0.1343, 0.5944, 0.8747], ["Si", 0.3829, 0.9413, 0.7039], ["O", 0.1281, 0.6826, 0.772], ["Ti", 0.6608, 0.5645, 0.7222], ["O", 0.6336, 0.9832, 0.8162], ["O", 0.816, 0.1931, 0.6388], ["O", 0.4853, 0.6531, 0.6794], ["O", 0.3641, 0.181, 0.9609], ["O", 0.5295, 0.6974, 0.7909], ["Ti", 0.319, 0.3371, 0.9406], ["O", 0.7732, 0.6467, 0.7578], ["O", 0.7837, 0.7311, 0.6913], ["O", 0.1795, 0.3294, 0.6374], ["Ti", 0.2023, 0.3941, 0.8153], ["O", 0.3843, 0.8236, 0.8531], ["O", 0.0018, 0.217, 0.8421], ["Ti", 0.4789, 0.1015, 0.9363], ["O", 0.011, 0.0017, 0.6382], ["O", 0.8182, 0.6843, 0.637], ["Si", 0.0441, 0.5085, 0.7719], ["O", 0.5076, 0.5601, 0.7395], ["O", 0.8408, 0.6736, 0.9655], ["Ti", 0.2136, 0.8764, 0.7692], ["O", 0.8742, 0.4608, 0.7736], ["O", 0.856, 0.1897, 0.962], ["O", 0.4521, 0.764, 0.9078], ["O", 0.0853, 0.977, 0.6878], ["O", 0.9797, 0.4988, 0.9645], ["O", 0.3781, 0.9744, 0.9106], ["Ti", 0.1274, 0.6366, 0.6647], ["O", 0.9606, 0.7803, 0.9175], ["O", 0.677, 0.7213, 0.9121], ["O", 0.6433, 0.8128, 0.6387]]}, "definitions": "The barrier for holes is the channel's valence edge less the insulator's, and that for electrons is the insulator's conduction edge less the channel's. By our own rule, the glass's valence edge passes over one filled level for every 20 anions, which in oxides usually puts it 0.2 to 0.7 eV under the highest, and with nitrogen can put it further. Its conduction edge passes over up to as many empty levels that are spread over fewer than ten atoms.", "notes_on_the_results": {"known_limit": "Against 12 measured cases on GaN and SiC, ten of this method's conduction edges were within about 0.8 eV, as often high as low. MgO's was about 3 eV too low, and that of an oxide of Al and Ti 1.5 eV too high. So a change in the barrier for electrons between insulators was no better than predicting none. "}, "run_times": ["r²SCAN and HSE06 on the channel's crystal (8 atoms): 8 s on 16 vCPUs (Intel Xeon).", "melt, quench and vibrations of the glass with PET-MAD, 6 runs (105 atoms): 2,420 to 3,205 s each on 4 vCPUs (AMD EPYC).", "r²SCAN relaxation of the glass in the DFT code, 6 runs (105 atoms): 201 to 1,240 s each on 16 vCPUs (AMD EPYC, Intel Xeon).", "levels of the glass in the DFT code, once with HSE06 and twice with dielectric-dependent PBE0, 6 runs (105 atoms): 332 to 901 s each on 16 vCPUs (AMD EPYC, Intel Xeon).", "melt and quench of the insulator on the channel with PET-MAD, 10 runs (285 atoms): 580 to 1,775 s each on 16 vCPUs (AMD EPYC, Intel Xeon).", "r²SCAN relaxation of the stack in the DFT code, 10 runs (381 atoms): 153 to 373 s each on 16 vCPUs (AMD EPYC, Intel Xeon)."]}